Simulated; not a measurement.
{"formula": "Ni6Pt", "space_group": "C2/m", "property": "magnetic ground state among collinear orders", "method": {"name": "r²SCAN", "program": "dft", "known_error": "On metals of V to Ni other than oxides and halides in our tests, it told rightly whether a magnet has a net moment or is an antiferromagnet in 82 of 96, made strong magnets' net moments 14% too large on average, and gave moments to 13 of 22 that have no magnetic order. Its competing phases and elements may have used one too. Put on one zero, their energies agreed within 0.13 meV per atom in nine of ten, but about one magnetic run in fifty ended in another state."}, "notes": ["The moments are spins alone, and a site's is that within a sphere whose radius is about 0.4 of its atom's shortest bond.", "A label such as Ni1 counts that element's sites, in the structure's order.", "The values with spin–orbit coupling rest on a further run, with no atom moved and the spins started along c. All the others leave it out.", "Moments that are too large can reverse the polarisation's sign, as they do in iron.", "In our tests r²SCAN made most magnetic metals' net moments too large, a few by over half. A weak moment can be several times too large, and even a large one may not be real."], "caution": "Some of these results are doubtful; see the notes after them.", "values": {"magnetic_order": "ferromagnetic", "kind_of_order_is_decided_in_this_method": true, "net_moment_μB_per_formula_unit": 4.89, "magnetisation_T": 0.72, "site_moments_μB": {"Ni1": 0.85, "Ni2": 0.83, "Ni3": 0.83, "Pt": 0.31}, "spin_polarisation_at_fermi_level_percent": -75, "with_spin_orbit": {"sizes_of_spin_moments_μB": {"Ni": 0.84, "Pt": 0.3}, "net_spin_moment_μB_per_formula_unit": 4.89}, "without_it_on_the_same_k_points": {"sizes_of_spin_moments_μB": {"Ni": 0.85, "Pt": 0.31}, "net_spin_moment_μB_per_formula_unit": 4.93}, "list_of_orders": [{"order": "parallel spins", "energy_meV_per_magnetic_atom": 0}, {"order": "spins opposed in all of the Ni3–Ni3 pairs at 2.44 Å, none of the Ni1–Ni3 pairs at 2.44 Å, none of the Ni1–Ni1 pairs at 2.47 Å and all of the Ni2–Ni2 pairs at 2.49 Å (0.1 μB on Pt)", "energy_meV_per_magnetic_atom": 59}, {"order": "spins opposed in none of the Ni3–Ni3 pairs at 2.44 Å, none of the Ni1–Ni3 pairs at 2.44 Å, all of the Ni1–Ni1 pairs at 2.47 Å and all of the Ni2–Ni2 pairs at 2.49 Å (0.1 μB on Pt)", "energy_meV_per_magnetic_atom": 63}]}, "structure": {"cell": {"a": 10.814, "b": 2.571, "c": 6.142, "beta": 111.22}, "sites": [["Ni", "4i", 0.1457, 0, 0.4353], ["Ni", "4i", 0.2795, 0, 0.8517], ["Ni", "4i", 0.4271, 0, 0.2952], ["Pt", "2a", 0, 0, 0]], "relaxed_in": "r²SCAN", "starting_structure": "a calculated one from the Alexandria database"}, "ground_state": {"method": "r²SCAN", "program": "dft", "energy_above_hull_meV_per_atom": 31}, "notes_on_the_results": {"notes": ["By their coarse meshes of k-points, the list's energies can be several meV off.", "The polarisation is averaged over about 0.1 eV, and is negative since it favours the minority spin.", "This is the lowest state found from 37 collinear starts. The list's distances and energies, per Ni, are from rougher runs with fewer k-points, on the structure relaxed from parallel spins. With the two compared states relaxed and with the full k-points, the best other state lies 57 meV per Ni higher. The list leaves out further states, from +64 up."]}}